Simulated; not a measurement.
{"formula": "Rb3ZrS3", "space_group": "C2/m", "property": "spin–orbit splittings at the band edges", "method": {"name": "r²SCAN with spin–orbit coupling", "program": "dft", "known_error": "In our tests on 11 semiconductors with no atom heavier than tellurium, r²SCAN's split-off energies were typically 5% under the measured ones (in Carrier and Wei, arXiv:cond-mat/0403409), while its gaps are usually too narrow, and its spin splittings have had only one test against measurement (Sakano et al., arXiv:1205.3005)."}, "notes": ["The bands, and so the gap, were made self-consistent with spin–orbit coupling, with no atom moved.", "The crystal has an inversion, which with time reversal keeps every level twofold, so no band's spins are split.", "Coordinates of k are in the reciprocal axes of the conventional cell."], "caution": "The crystal's structure or ground state is in some doubt; see the notes after the results.", "values": {"r²SCAN_gap_without_the_coupling_eV": 0.57, "r²SCAN_gap_with_the_coupling_eV": 0.57, "valence_top_at": "near k = (0.46, 0, 0.03)", "conduction_bottom_at": "Γ", "valence_spin_splitting_meV": 0, "valence_spin_splitting_coefficient_α_eV_Å": 0, "conduction_spin_splitting_meV": 0, "conduction_spin_splitting_coefficient_α_eV_Å": 0}, "structure": {"cell": {"a": 8.938, "b": 13.39, "c": 7.955, "beta": 102.62}, "sites": [["Rb", "4g", 0, 0.1725, 0], ["Rb", "4h", 0, 0.266, 0.5], ["Rb", "4i", 0.3859, 0, 0.1462], ["Zr", "4i", 0.166, 0, 0.6386], ["S", "4i", 0.0997, 0, 0.314], ["S", "8j", 0.2056, 0.3522, 0.2249]], "relaxed_in": "r²SCAN+rVV10", "starting_structure": "a calculated one from the Open Quantum Materials Database"}, "ground_state": {"method": "r²SCAN+rVV10", "program": "dft", "energy_above_hull_meV_per_atom": 45, "magnetic_order": "none"}, "notes_on_the_results": {"notes": ["Without the coupling, neither edge is a threefold level that lies clear of the other bands, so no split-off energy is given.", "The remaining notes are on the crystal's structure and ground state.", "At its size, the gap in r²SCAN+rVV10 is typically 20 to 40% too narrow, by our tests, and can be under half the real one."]}, "run_times": {"this_property": ["r²SCAN single point (14 atoms, 3×3×3 k-mesh): 16 s on 4 vCPUs (Intel Xeon).", "r²SCAN single point (14 atoms, 96 k-points): 12 s on 16 vCPUs (Intel Xeon).", "r²SCAN single point with band energies, 2 runs (14 atoms, 60 k-points): 11 s (bands at 23 k-points) and 24 s (bands at 98 k-points) on 16 vCPUs (Intel Xeon).", "r²SCAN+SOC single point with band energies (14 atoms, 36 k-points, with a search for the band edges over many further k-points): 20 s on 16 vCPUs (Intel Xeon).", "Together these used 19 vCPU-minutes."]}}